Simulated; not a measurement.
{"formula": "V2O5", "space_group": "P-1", "property": "band gap under pressure", "method": {"name": "r²SCAN, from cells of slightly less and more volume with the shape and atoms relaxed, at 0 K", "program": "dft", "known_error": "In our tests of r²SCAN on nine mostly stiff crystals without moments, the gap's dE/d ln V was on average 1.0 eV from the measured one and its dE/dP 7 meV per GPa, though a soft crystal's error per GPa can be many times that."}, "notes": ["The remaining notes are on the crystal's structure and ground state.", "A crystal with this formula and space group has been made, but this one began from another, predicted structure, and needn't have the same arrangement of atoms.", "In our tests on thirteen oxides of pentavalent V, the gap in r²SCAN was from 13% narrower than the measured one to 30% wider, and more often wider."], "caution": "Some of these results are doubtful; see the notes after them.", "values": {"gap_slope_with_pressure_meV_per_GPa": -1.6, "gap_slope_with_log_volume_eV": 0.07, "least_direct_gap_slope_with_log_volume_eV": 0.48, "hydrostatic_bulk_modulus_GPa": 47.9}, "measured": ["Measured on V2O5 (Pmmn): bulk modulus 50 GPa."], "structure": {"cell": {"a": 5.143, "b": 5.467, "c": 6.927, "alpha": 101.28, "beta": 93.96, "gamma": 89.91}, "sites": [["V", "2i", -0.0011, 0.4672, 0.3023], ["V", "2i", 0.2831, 0.1378, 0.0237], ["O", "2i", 0.0463, 0.8349, 0.8626], ["O", "2i", 0.1124, 0.3063, 0.7997], ["O", "2i", 0.2173, 0.5778, 0.522], ["O", "2i", 0.3458, 0.413, 0.1658], ["O", "2i", 0.4568, 0.9364, 0.1495]], "relaxed_in": "r²SCAN", "starting_structure": "a calculated one from the Open Quantum Materials Database"}, "ground_state": {"method": "r²SCAN", "program": "dft", "energy_above_hull_meV_per_atom": 100, "band_gap_eV": 2.32, "magnetic_order": "none"}, "notes_on_the_results": {"notes": ["With 2% less and more volume (steps of 0.02 in ln V), and the shape and atoms relaxed, the pressure changes by +1.00 and −0.91 GPa, which is a bulk modulus of 47.9 GPa. Each 1% of volume changes a by 0.51%, b by 0.29% and c by 0.23%, and the angles too.", "The r²SCAN gap changes by 0 meV when squeezed and by +3 meV when stretched, so dE/d ln V is 0.07 eV and dE/dP is −1.6 meV per GPa. The two sides differ, so that slope is rough.", "The least direct gap changes by −9 meV when squeezed and by +10 meV when stretched, so its dE/d ln V is 0.48 eV and its dE/dP is −10.0 meV per GPa.", "A slope of under 1 eV in the volume is within the method's error, so even its sign is unsure.", "The remaining notes are on the crystal's structure and ground state.", "The crystal lies 100 meV per atom above another structure of this formula, one from our own calculations in space group P4/n.", "Another structure of this formula, a measured one (COD 2020756) in space group Pmmn, lies 88 meV per atom below the crystal."]}, "run_times": {"this_property": ["r²SCAN relaxation in a fixed cell, 11 runs (14 atoms, 196 k-points): from 12 s (4 steps) to 42 s (6 steps) on 16 vCPUs, summing to 4.8 min.", "r²SCAN single point with band energies, 3 runs (14 atoms, 54 k-points): from 6 s to 14 s (both of those: bands at 110 k-points) on 16 vCPUs, summing to 26 s.", "Together these used 83 vCPU-minutes."]}}